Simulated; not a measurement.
{"formula": "Cd2SeS", "space_group": "P-4m2", "property": "Seebeck coefficient against doping and temperature", "of": {"carriers": "electrons"}, "method": {"name": "Boltzmann equation at a constant relaxation time, on r²SCAN's bands with spin–orbit coupling and without rVV10", "program": "The DFT code and BoltzTraP2 26.3.1", "known_error": "In our only tests with gaps over 1 eV in r²SCAN, on three oxides and TiCoSb, whose gaps reach 2.2 eV, it fell short of all 14 measured coefficients, typically by a third."}, "notes": ["BoltzTraP2 interpolated the bands from 192 k-points that symmetry leaves distinct, and misses further points near the edges by about 1 meV.", "Each mass is that of one parabolic band with as many electrons and the same conductivity or Seebeck coefficient.", "The values without an axis are for grains of all orientations side by side.", "While one sign of carrier conducts, the coefficient depends on how the relaxation time changes with energy, and not on its length. The second set of values has scattering in proportion to the density of states, which in doped crystals missed measurements by more, nearly always falling short, and sometimes had the wrong sign.", "The highest power factor is sought among the dopings of 10¹⁷ to 10²¹ per cm³ that give the coefficient the carriers' own sign, and leave the Fermi level within 0.5 eV of the gap.", "Doping only moves the Fermi level in the static crystal's bands, which is crude at 10²¹ per cm³. Phonon drag and polarons are left out, and whether the crystal can be so doped or so heated isn't calculated.", "The remaining notes are on the crystal's structure and ground state.", "The gap in r²SCAN+rVV10 is typically 20 to 30% too narrow, by our tests."], "caution": "Some of these results are doubtful; see the notes after them.", "structure": {"cell": {"a": 4.226, "c": 5.973}, "sites": [["Cd", "2g", 0, 0.5, 0.2621], ["Se", "1a", 0, 0, 0], ["S", "1c", 0.5, 0.5, 0.5]], "relaxed_in": "r²SCAN+rVV10", "starting_structure": "a calculated one from the Open Quantum Materials Database"}, "values": {"net_doping_per_cm3": [1e+18, 1e+19, 1e+20, 1e+21], "seebeck_coefficient_microvolt_per_K": {"300 K": [-233, -82, -23, null], "600 K": [-324, -147, -47, null], "900 K": [-381, -196, -70, null]}, "seebeck_coefficient_with_scattering_by_density_of_states_microvolt_per_K": {"300 K": [-182, -47, -5, null], "600 K": [-266, -95, -12, null], "900 K": [-318, -135, -22, null]}, "seebeck_coefficient_by_axis_microvolt_per_K": {"a": {"300 K": [-232, -82, -23, null], "600 K": [-323, -147, -47, null], "900 K": [-381, -195, -70, null]}, "c": {"300 K": [-233, -82, -24, null], "600 K": [-324, -147, -47, null], "900 K": [-381, -196, -70, null]}}, "conductivity_over_relaxation_time_1e18_per_ohm_m_s": {"300 K": [0.21, 1.9, 13, null], "600 K": [0.19, 1.8, 12, null], "900 K": [0.17, 1.6, 12, null]}, "conductivity_over_relaxation_time_by_axis_1e18_per_ohm_m_s": {"a": {"300 K": [0.21, 1.9, 13, null], "600 K": [0.19, 1.8, 12, null], "900 K": [0.17, 1.6, 12, null]}, "c": {"300 K": [0.21, 1.9, 13, null], "600 K": [0.19, 1.8, 13, null], "900 K": [0.17, 1.6, 12, null]}}, "undoped_seebeck_coefficient_microvolt_per_K": {"900 K": -480}, "undoped_seebeck_coefficient_with_scattering_by_density_of_states_microvolt_per_K": {"900 K": -656}, "undoped_seebeck_coefficient_by_axis_microvolt_per_K": {"a": {"900 K": -472}, "c": {"900 K": -496}}, "undoped_conductivity_over_relaxation_time_1e18_per_ohm_m_s": {"900 K": 0.0036}, "undoped_conductivity_over_relaxation_time_by_axis_1e18_per_ohm_m_s": {"a": {"900 K": 0.0036}, "c": {"900 K": 0.0036}}, "undoped_carriers_of_each_sign_per_cm3": {"900 K": 1.8e+16}, "fermi_level_above_the_conduction_band_bottom_eV": {"300 K": [0.0, 0.12, 0.46, null], "600 K": [-0.06, 0.1, 0.45, null], "900 K": [-0.15, 0.06, 0.44, null]}, "conductivity_mass_in_electron_masses": {"300 K": [0.14, 0.15, 0.22, null], "600 K": [0.15, 0.16, 0.23, null], "900 K": [0.16, 0.17, 0.23, null]}, "seebeck_mass_in_electron_masses": {"300 K": [0.13, 0.13, 0.17, null], "600 K": [0.13, 0.14, 0.17, null], "900 K": [0.14, 0.14, 0.17, null]}, "highest_power_factor_over_relaxation_time_1e10_W_per_m_K2_s": {"300 K": 1.4, "600 K": 3.8, "900 K": 6.9}, "doping_at_that_power_factor_per_cm3": {"300 K": 4e+18, "600 K": 1e+19, "900 K": 3e+19}, "seebeck_coefficient_at_that_power_factor_microvolt_per_K": {"300 K": -135, "600 K": -135, "900 K": -134}, "gap_of_these_bands_eV": 1.19}, "ground_state": {"method": "r²SCAN+rVV10", "program": "dft", "energy_above_hull_meV_per_atom": 7, "magnetic_order": "none"}, "notes_on_the_results": {"notes": ["The bands have a gap of 1.19 eV, against a gap of 1.26 eV without spin–orbit coupling.", "Within 0.3 eV of their bottom, the conduction bands have minima at Γ (one valley).", "The undoped values hang on the gap, and the coefficient above all on the assumption that electrons and holes have the same relaxation time. At 900 K they hold only for a perfect crystal, since a real one's defects can outnumber so few carriers. At 300 and 600 K the gap is too wide for the sums to give them.", "A null Seebeck coefficient at one doping is where the Fermi level would lie over 0.5 eV beyond the gap, which wasn't calculated."]}, "run_times": {"this_property": ["r²SCAN single point, 2 runs (4 atoms): 4 s (96 k-points) and 8 s (392 k-points) on 4 vCPUs (AMD EPYC).", "r²SCAN single point with band energies, 2 runs (4 atoms, 96 k-points): 6 s (bands at 3 k-points) and 7 s (bands at 78 k-points) on 4 vCPUs (AMD EPYC).", "r²SCAN+SOC single point with band energies, 3 runs (4 atoms, 96 k-points): from 12 s (bands at 16 k-points) to 18 s (bands at 50 k-points) on 4 vCPUs (AMD EPYC), summing to 46 s.", "r²SCAN+SOC single point with band energies (4 atoms, 96 k-points, bands at 91 k-points): 10 s on 16 vCPUs (AMD EPYC).", "BoltzTraP2, band interpolation and Boltzmann transport (4 atoms, 10 bands, 192 irreducible k-points): 11 s on 4 vCPUs (AMD EPYC).", "BoltzTraP2, band interpolation and search for valleys (4 atoms, 10 bands, 192 irreducible k-points): 11 s on 4 vCPUs (AMD EPYC).", "Together these used 8.9 vCPU-minutes."]}}